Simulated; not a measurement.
{"formula": "Ti2NiPd6", "space_group": "Fmmm", "property": "plasma frequency and Fermi velocity", "method": {"name": "r²SCAN", "program": "The DFT code and BoltzTraP2 26.3.1", "known_error": "In our tests on 28 metals, its plasma frequencies missed the measured ones by 13% in the median and were mostly too high, most of all in the magnets Fe and FeSn, at 1.7 and 2.6 times the measured."}, "notes": ["BoltzTraP2 interpolated the bands from 790 irreducible k-points. The sums over the Fermi surface are at 300 K, without spin–orbit coupling. The plasma frequency is Drude's, unscreened. All electrons are taken to have one mean free path λ, which isn't calculated. Correlations that make electrons heavier are left out."], "structure": {"cell": {"a": 3.939, "b": 11.153, "c": 11.901}, "sites": [["Ti", "8i", 0, 0, 0.3535], ["Ni", "4a", 0, 0, 0], ["Pd", "8h", 0, 0.3363, 0], ["Pd", "16m", 0, 0.1526, 0.1693]], "relaxed_in": "r²SCAN", "starting_structure": "a calculated one from the Alexandria database"}, "values": {"plasma_frequency_eV": 3.59, "rms_fermi_velocity_1e5_m_per_s": 4.88, "resistivity_times_mean_free_path_1e-16_ohm_m2": 20.6, "lowest_plasma_frequency_eV": 3.14, "highest_plasma_frequency_eV": 4.04, "resistivity_times_mean_free_path_along_best_axis_1e-16_ohm_m2": 16.8, "resistivity_times_mean_free_path_along_worst_axis_1e-16_ohm_m2": 23.3}, "ground_state": {"method": "r²SCAN", "program": "dft", "energy_above_hull_meV_per_atom": 51, "magnetic_order": "none"}, "notes_on_the_results": {"notes": ["The plasma frequency is 4.04 eV along a, 3.52 along c and 3.14 along b, with a root mean square of 3.59. On their own k-mesh, these sums have 0.30 states per eV and atom at the Fermi level.", "The resistivity times λ is 16.8 × 10⁻¹⁶ Ω m² along a, 23.0 along c and 23.3 along b, with a harmonic mean of 20.6."]}, "run_times": {"this_property": ["r²SCAN single point with band energies (9 atoms, 375 k-points, bands at 121 k-points): 31 s on 4 vCPUs (AMD EPYC).", "r²SCAN single point with band energies, 4 runs (9 atoms, 375 k-points): from 15 s (bands at 259 k-points) to 25 s (bands at 320 k-points) on 16 vCPUs (AMD EPYC), summing to 75 s.", "BoltzTraP2, band interpolation and Boltzmann transport, 3 runs (9 atoms, 6 bands): from 5 s (121 irreducible k-points) to 6 s (790 irreducible k-points) on 4 vCPUs (AMD EPYC), summing to 17 s.", "Together these used 23 vCPU-minutes."]}}